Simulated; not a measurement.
{"formula": "NbB", "space_group": "Cmcm", "property": "sound speeds, the Debye temperature, and rough estimates of the thermal conductivity", "method": {"name": "Christoffel's equation for sound, starting from the crystal as relaxed in revPBE+D3", "program": "dft", "run_in": "revPBE+D3", "by_quantity": ["Debye temperature, longitudinal speed of sound, transverse speed of sound: revPBE+D3, from the elastic constants"], "in_general": "The elastic constants, from strained cells in the ground state's own method, give the speeds and the Debye temperature. Cahill's model gives the conductivity of a glass, and Slack's formula a rough one for the crystal, with no scattering calculated and the anharmonicity guessed from Poisson's ratio. In our test on 51 measured crystals, with r²SCAN's elastic constants, Slack's was typically off by a factor of 2.6, either way. The ground state's own program gives the stresses. Our own scripts fit the elastic constants to them, and apply the published formulas."}, "structure": {"cell": {"a": 3.256, "b": 8.624, "c": 3.126}, "sites": [["Nb", "4c", 0, 0.1459, 0.25], ["B", "4c", 0, 0.4412, 0.25]], "relaxed_in": "revPBE+D3", "starting_structure": "a measured one from the Crystallography Open Database"}, "values": {"longitudinal_sound_speed_of_a_polycrystal_in_km/s": 8.66, "shear_sound_speed_of_a_polycrystal_in_km/s": 5.37, "Debye_mean_of_the_sound_speeds_in_km/s": 5.91, "highest_sound_speed_in_any_direction_in_km/s": 9.07, "lowest_sound_speed_in_any_direction_in_km/s": 4.86, "acoustic_impedance_of_a_polycrystal_in_MRayl": 68.0, "Debye_temperature_from_the_elastic_constants_in_K": 792, "least_lattice_thermal_conductivity_at_300_K_by_Cahill's_model_in_W/(m_K)": 1.54, "lattice_thermal_conductivity_at_300_K_by_Slack's_formula_in_W/(m_K)": null}, "notes_on_the_results": {"notes": ["Sound, from the elastic constants by the DFT code's revPBE+D3: in a polycrystal 8.66 km/s lengthwise and 5.37 in shear, from a bulk modulus of 287 GPa, a shear modulus of 226 GPa and a density of 7.85 g/cm³. Its acoustic impedance is 68.0 MRayl.", "The three waves' speeds in km/s are 8.15, 5.95 and 5.49 along a; 8.66, 5.49 and 5.22 along b; 8.60, 5.95 and 5.22 along c. Over all directions they range from 4.86 to 9.07.", "Debye temperature: 792 K, from a mean speed of 5.91 km/s, which is over the single crystal's directions and weights the slowest waves most.", "Cahill's model gives 1.54 W/(m K) at 300 K for the conductivity that its lattice would have as a glass, which is roughly the least that it could have.", "In revPBE+D3 it is a metal, whose electrons carry and scatter heat, so Slack's estimate is left out."]}, "run_times": {"this_calculation": ["revPBE+D3 relaxation in a fixed cell for the elastic constants, 6 runs (4 atoms, 12,696 k-points): from 16 s (3 steps) to 58 s (4 steps) on 16 vCPUs, summing to 3.3 min."]}}